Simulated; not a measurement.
{"formula": "Tb3DyN4", "space_group": "Pm-3m", "property": "effective masses", "method": {"name": "r²SCAN without spin–orbit coupling or phonons, as the bare bands' conductivity masses, averaged over each edge's carriers at 300 K", "program": "Our DFT code and BoltzTraP2 26.3.1"}, "notes": ["The distance to the next band is the least at one k-point, among the states within 0.1 eV of the edge.", "Real 4f levels, which are left out, can lie within the gap, and then take the place of a band edge.", "The remaining notes are on the crystal's structure and ground state.", "Tb and Dy are calculated as trivalent, with their 4f electrons held in the core, so those moments and levels are left out. Their PAW files are pslibrary's, regenerated with an added f projector that was set by agreement with VASP."], "caution": "Some of these results are doubtful; see the notes after them.", "structure": {"cell": {"a": 4.917}, "sites": [["Tb", "3c", 0, 0.5, 0.5], ["Dy", "1a", 0, 0, 0], ["N", "1b", 0.5, 0.5, 0.5], ["N", "3d", 0.5, 0, 0]], "relaxed_in": "r²SCAN", "starting_structure": "a calculated one from the Alexandria database"}, "values": {"electron_mass_mₑ": 0.18, "electron_density_of_states_mass_mₑ": 0.53, "effective_density_of_conduction_states_at_300_K_per_cm3": 9.6e+18, "conduction_bottom_at": "Γ", "distance_to_the_next_conduction_band_eV": 0.0, "hole_mass_mₑ": 0.47, "hole_density_of_states_mass_mₑ": 1.2, "effective_density_of_valence_states_at_300_K_per_cm3": 3.2e+19, "valence_top_at": "Γ", "distance_to_the_next_valence_band_eV": 0.0}, "ground_state": {"method": "r²SCAN", "program": "our DFT code", "energy_above_hull_meV_per_atom": 1, "magnetic_order_without_4f_moments": "none"}, "notes_on_the_results": {"notes": ["Three bands meet at the conduction bottom, to within 5 meV.", "Three bands meet at the valence top, to within 5 meV.", "The gap of these bands, 0.33 eV, is well under HSE06's, 0.81, so a light band's mass is probably too light.", "The remaining notes are on the crystal's structure and ground state.", "In r²SCAN, a gap as narrow as this crystal's is often half the real one, or less."], "on_the_method": {"known_error": "These bands' gap is far from HSE06's, which our tests don't cover, and a light band's mass can then be off by a factor of two or more."}}, "run_times": {"this_property": ["Our DFT code, r²SCAN single point with band energies, 4 runs (8 atoms, 256 k-points): from 7 s (bands at 79 k-points) to 10 s (bands at 61 k-points) on 4 vCPUs (Intel Xeon), summing to 34 s.", "Our DFT code, r²SCAN single point with band energies, 2 runs (8 atoms, 256 k-points, bands at 320 k-points): 9 to 12 s each on 16 vCPUs (Intel Xeon).", "BoltzTraP2, band interpolation and Boltzmann transport (8 atoms, 12 bands, 282 irreducible k-points): 15 s on 4 vCPUs (AMD EPYC).", "Together these used 8.9 vCPU-minutes."]}}